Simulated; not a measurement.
{"material": "amorphous Ta₅₄Hf₄₆ oxide", "family": "optical oxide films and glasses", "design": {"base": "Ta", "second": "Hf", "second_percent": 46, "third": null, "third_percent": 0, "fourth": null, "fourth_percent": 0}, "nominal_atomic_percent": {"Hf": 14.07, "O": 69.42, "Ta": 16.51}, "method": "The learned potential PET-MAD-S 1.6 cooled 6 melts of about 99 atoms (starting temperature 4400 to 4500 K) at 97 to 99 K/ps, with its pressure corrected to DFT's, to 45% of their starting temperature, and then to 300 K in a few ps. r²SCAN+rVV10 then relaxed each glass's atoms and volume at 0 K. Springs kept the hot anions from pairing. So fast a quench leaves more disorder than a real glass has, and the composition may really crystallise or unmix. VASP then calculated the cells in r²SCAN+rVV10 at one k-point, without spin. A cell counts as relaxed if no force is over 0.15 eV/Å. A learned potential proposes how the ions follow a strain or a field, and directions in which it slides are pinned. That can leave one cell's modulus a fifth too high. The moduli are Voigt's averages, an upper bound. Neighbours are counted within 1.32 times the cation's usual distance to its three nearest anions, and their means are over the cations. The mean bond length averages each kind of bond's median. The formation energy is from the elements' crystals and molecules, whose runs had their own cutoff and k-meshes, with no correction. The electrons' responses are plain r²SCAN's. The spectrum is of independent electrons on a finer mesh, with the empty bands raised by HSE06's shift. Tauc's line is fitted where α is 30,000 to 200,000 per cm, and no gap is given where it ends well below the cells' lowest transitions. The index is at 633 nm, from ε∞ in a finite field, with that spectrum's dispersion.", "check_against_measurements": {"summary": "Against measurements on dense films and bulk glasses of oxides and oxynitrides, this method's mean error, and its root-mean-square error in a change, were: density 1% low and 5% (45 cases); Young's modulus 18% low and 21% (29 cases); index 1% high and 3% (34 cases); dielectric constant κ 3% low and 37% (76 cases); Tauc gap 13% low and 23% (31 cases, and 1 with no value). Over amorphous materials of all sorts, they were 1% high and 2% for 50 bond lengths, and 1% high and 13% for 53 coordination numbers. No formation energy or thermal conductivity was compared.", "properties": {"density": {"bar": "met", "least_change_taken_as_resolved": "12%"}, "Young's modulus": {"bar": "missed, with an error in a change of 21% (23% among films), against a bar of 11% and 64% for predicting no change", "least_change_taken_as_resolved": "26%"}, "refractive index": {"bar": "missed, with an error in a change of 4.1% among films, against a bar of 3.5% and 19% for predicting no change", "least_change_taken_as_resolved": "7%"}, "dielectric constant κ": {"bar": "missed, with an error in a change of 37% (45% among films), against a bar of 15% and 90% for predicting no change", "least_change_taken_as_resolved": "57%"}, "Tauc gap": {"bar": "missed, with an error in a change of 23%, against a bar of 9% and 39% for predicting no change", "least_change_taken_as_resolved": "26%"}, "mean bond length": {"bar": "missed, with an error in a change of 2.7% among films, against a bar of 2% and 22% for predicting no change", "least_change_taken_as_resolved": "4%"}, "mean coordination number": {"bar": "missed, with an error in a change of 13% (15% among films), against a bar of 10% and 69% for predicting no change", "least_change_taken_as_resolved": "17%"}}}, "density_g_per_cm3": {"mean": 8.399, "standard_error": 0.081, "cells": 6}, "youngs_modulus_gpa": {"mean": 116.724, "standard_error": 4.031, "cells": 6}, "refractive_index": {"mean": 2.098, "standard_error": 0.015, "cells": 4}, "static_dielectric_constant": {"mean": 18.828, "standard_error": 0.916, "cells": 4}, "tauc_gap_ev": {"mean": 4.841, "standard_error": 0.046, "cells": 4}, "mean_coordination": {"mean": 6.006, "standard_error": 0.065, "cells": 6}, "mean_bond_length_angstrom": {"mean": 2.03, "standard_error": 0.005, "cells": 6}, "formation_energy_ev_per_atom": {"mean": -3.323, "standard_error": 0.006, "cells": 6}, "reuss_lower_bound_on_youngs_modulus_gpa": 101.879, "neighbours": {"Hf": {"O": {"number": 6.361, "median_distance_angstrom": 2.099}}, "O": {"Hf": {"number": 1.285, "median_distance_angstrom": 2.099}, "Ta": {"number": 1.36, "median_distance_angstrom": 1.965}}, "Ta": {"O": {"number": 5.704, "median_distance_angstrom": 1.965}}}, "spectrum": {"note": "Near and below the gap it includes the defect states that so fast a quench leaves.", "photon_energy_ev": [3.8, 4.3, 4.8, 5.3, 5.8, 6.3, 6.8, 7.3, 7.8], "epsilon_2": [0.0, 0.0, 0.035, 0.41, 1.586, 3.33, 4.614, 5.113, 5.255]}, "notes_on_the_results": {"remarks": ["HSE06's highest filled and lowest empty levels at Γ, which may be a defect's, lie 4.67, 4.60, 4.81, 4.78 eV apart in the cells. It puts the six levels on each side of the gap 1.08 eV further apart, on average, than r²SCAN does.", "Tauc's line is fitted to the cells' mean r²SCAN spectrum of independent electrons, raised by that much, where α is 30,000 to 200,000 cm⁻¹. α first reaches 10,000 cm⁻¹ at 5.00 eV and 100,000 cm⁻¹ at 5.60 eV.", "The cells' own indices are 2.137, 2.098, 2.066, 2.089, and those cells' mean density is 8.407 g/cm³."]}, "run_times": ["melt and quench on the learned potential PET-MAD-S 1.6, 5 runs (98 to 102 atoms): 3,656 to 4,637 s each on 4 vCPUs (Intel Xeon).", "r²SCAN+rVV10 relaxation in VASP, 6 runs (98 to 102 atoms): 381 to 978 s each on 16 vCPUs (AMD EPYC, Intel Xeon).", "r²SCAN response to a field in VASP, 4 runs (98 atoms): 1,253 to 2,201 s each on 16 vCPUs (AMD EPYC, Intel Xeon).", "r²SCAN+rVV10 force constants in VASP, 4 runs (98 atoms): 542 to 942 s each on 16 vCPUs (AMD EPYC, Intel Xeon).", "r²SCAN+rVV10 elastic constants in VASP, 6 runs (98 to 102 atoms): 823 to 1,348 s each on 16 vCPUs (AMD EPYC, Intel Xeon).", "HSE06 levels in VASP, 4 runs (98 atoms): 168 to 307 s each on 16 vCPUs (AMD EPYC, Intel Xeon).", "r²SCAN optical spectrum in VASP, 4 runs (98 atoms): 431 to 757 s each on 16 vCPUs (AMD EPYC, Intel Xeon).", "melt and quench on the learned potential PET-MAD-S 1.6 (with VASP's single points, to correct its pressure) (98 atoms): 11,894 s on 4 vCPUs (AMD EPYC)."]}